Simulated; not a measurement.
{"formula": "Gd6WO12", "space_group": "R-3", "property": "lattice thermal conductivity", "of": {"temperature_K": 300}, "method": {"name": "the phonons' Boltzmann equation with three-phonon, four-phonon and isotope scattering but none by spins, and wave-like tunnelling between branches, on forces from r²SCAN", "program": "The DFT code, phono3py 4.13 and FourPhonon 1.3, with our own scripts for the force constants", "known_error": "In our test of r²SCAN near 300 K on 44 crystals that are bonded in three dimensions, it lay typically 13% above single crystals' measured values and 50% above polycrystals', and one in ten was off by a factor of 2. None of those was a metal or a magnet, or held hydrogen."}, "notes": ["The crystal is taken as perfectly ordered, and any mixing of its elements on one kind of site, as in a solid solution, would usually lower the conductivity, and greatly if their masses differ widely.", "The conductivity is a mean over directions, for the perfect lattice as it is at 0 K, whether or not that survives to this temperature.", "The force constants were fitted to the forces in 74 randomly displaced supercells, with Born charges found by perturbation theory with PBEsol+U, on the crystal as relaxed in that, with a U of 6.2 eV on W.", "The forces are those of the antiferromagnetic state that was calculated, at 0 K. Heat that the spins carry is left out, and so is their scattering of phonons. That scattering would lower the lattice's part, above all where the spins are disordered. In our test at 300 K, MnF₂, MnO and MnTe, and NiO and Fe₂O₃ with a U, came out at 0.7 to 1.4 times their measured conductivities, but Cr₂O₃ at 3.4 times.", "The strongest bonds set the cubic forces' share, which says little of a loosely held atom.", "The carriers' medians are weighted by the heat that each mode carries, and that of the free path needn't be the product of the other two. These medians follow whichever modes still carry the heat, so more scattering can raise them.", "Branches are counted from the lowest at each wavevector.", "The phonons' mesh has 375 wavevectors, and a listed mode's share of the heat is that of all its equivalent wavevectors together. The modes nearest Γ also stand for the longer waves that the mesh misses, so their shares, and those of the lowest frequencies, depend on the mesh.", "Tunnelling between branches is in the conductivity, and is left out of the shares of the heat and of the medians.", "The grains' walls are taken to scatter every phonon. The values by axis within one grain have the bulk crystal's tunnelling.", "The heat capacity and the diffusivity too are the vibrations' alone.", "Wavevectors q are in the reciprocal axes of the conventional cell.", "The values leave out spin–orbit coupling.", "The remaining notes are on the crystal's structure and ground state.", "In a wide-gap oxide of Ti, V, Nb, Ta, Mo or W, the gap in r²SCAN is typically 0 to 15% below the measured edge of absorption, by our tests.", "With spin–orbit coupling a gap in r²SCAN is usually too narrow, so it needn't be nearer the real one than the gap without.", "r²SCAN can choose the wrong magnetic order, or give one to a crystal that really has none."], "values": {"conductivity_W_per_m_K": 4.0, "conductivity_by_axis_W_per_m_K": {"a": 3.7, "b": 3.7, "c": 4.7}, "isotopically_pure_conductivity_W_per_m_K": 4.0, "conductivity_in_100_nm_grains_W_per_m_K": 2.7, "conductivity_by_axis_within_one_100_nm_grain_W_per_m_K": {"a": 2.5, "b": 2.5, "c": 3.2}, "frequency_below_which_heat_is_carried_in_100_nm_grains_cm-1": {"50%": 60, "90%": 218}, "percent_of_heat_by_the_lowest_three_branches_in_100_nm_grains": 65, "lattice_thermal_diffusivity_mm2_per_s": 1.7, "isochoric_heat_capacity_MJ_per_m3_K": 2.38, "heat_carriers": {"median_free_path_nm": 46, "median_speed_km_per_s": 2.7, "median_lifetime_ps": 14, "percent_of_heat_capacity_that_carries_half_the_heat": 0.51}, "frequency_below_which_heat_is_carried_cm-1": {"50%": 49, "90%": 135}, "percent_of_heat_by_frequency_cm-1": {"0 to 50": 50, "50 to 100": 32, "100 to 150": 9, "150 to 200": 2, "200 to 250": 1, "250 to 300": 0, "300 to 350": 1, "over 350": 4}, "percent_of_heat_by_branch": {"1": 22, "2": 33, "3": 22, "4": 2, "5": 2, "6": 1, "7 to 57": 19}, "modes_that_carry_the_most_heat": [{"branch": 2, "at": "q = (1/5, 0, 0)", "equivalent_wavevectors": 6, "frequency_cm-1": 23, "speed_km_per_s": 2.9, "lifetime_ps": 100, "percent_of_heat": 10.2}, {"branch": 3, "at": "q = (1/5, 0, 0)", "equivalent_wavevectors": 6, "frequency_cm-1": 41, "speed_km_per_s": 5.1, "lifetime_ps": 16, "percent_of_heat": 5.3}, {"branch": 3, "at": "q = (0, 1/5, 1/5)", "equivalent_wavevectors": 6, "frequency_cm-1": 57, "speed_km_per_s": 5.1, "lifetime_ps": 17, "percent_of_heat": 4.7}, {"branch": 3, "at": "q = (1/5, 0, 1/5)", "equivalent_wavevectors": 6, "frequency_cm-1": 55, "speed_km_per_s": 4.8, "lifetime_ps": 14, "percent_of_heat": 3.5}, {"branch": 3, "at": "q = (0, 0, 1/5)", "equivalent_wavevectors": 2, "frequency_cm-1": 39, "speed_km_per_s": 5.5, "lifetime_ps": 26, "percent_of_heat": 3.2}, {"branch": 1, "at": "q = (0, 0, 1/5)", "equivalent_wavevectors": 2, "frequency_cm-1": 21, "speed_km_per_s": 2.9, "lifetime_ps": 89, "percent_of_heat": 3.2}, {"branch": 2, "at": "q = (0, 0, 1/5)", "equivalent_wavevectors": 2, "frequency_cm-1": 21, "speed_km_per_s": 2.9, "lifetime_ps": 89, "percent_of_heat": 3.2}, {"branch": 1, "at": "q = (1/5, 0, 1/5)", "equivalent_wavevectors": 6, "frequency_cm-1": 30, "speed_km_per_s": 2.8, "lifetime_ps": 35, "percent_of_heat": 2.9}], "heat_capacity_weighted_anharmonic_linewidth_percent_of_frequency": 2.6, "cubic_forces_at_classical_thermal_displacements_percent_of_harmonic": 15, "four_phonon_percent_of_heat_carrying_phonons_scattering": 8, "tunnelling_percent_of_conductivity": 11}, "structure": {"cell": {"a": 9.896, "c": 9.472}, "sites": [["Gd", "18f", 0.044, 0.2558, 0.6448], ["W", "3a", 0, 0, 0], ["O", "18f", 0.0339, 0.2242, 0.4013], ["O", "18f", 0.0386, 0.1808, 0.8893]], "relaxed_in": "r²SCAN", "starting_structure": "a calculated one from the Materials Project"}, "ground_state": {"method": "r²SCAN", "program": "dft", "energy_above_hull_meV_per_atom": 0, "magnetic_order": "antiferromagnetic"}, "notes_on_the_results": {"notes": ["The conductivity would be 8% higher without four-phonon scattering, and unchanged in the relaxation-time approximation.", "Our own correction for the longest sound waves, which phono3py's mesh samples poorly, gives 16% of the conductivity.", "Tunnelling isn't calculated again for the mean values without four-phonon scattering, with one isotope of each element and in grains, but is held at 0.44 W/(m K).", "By the fitted force constants, the lowest optical mode at Γ is 85 cm⁻¹, with 95% of its kinetic energy on Gd; and the lowest mode of the waves that double the cell, at q = (0, 1/2, 1), is 60 cm⁻¹, moving the atoms mostly perpendicular to c, with 87% of its kinetic energy on Gd and 13% on O.", "A separate calculation of its harmonic spectrum, by frozen waves, found no imaginary mode at its own wavevectors."]}, "run_times": {"this_property": ["Drawing of randomly displaced supercells: 2 s on 4 vCPUs (Intel Xeon).", "r²SCAN single point, 43 runs (spin-polarised): from 30 s (57 atoms, 4 k-points) to 10 min (95 atoms, 4 k-points) on 4 vCPUs, summing to 99 min.", "r²SCAN single point, 30 runs (spin-polarised): from 12 s (57 atoms, 4 k-points) to 2.2 min (95 atoms, 2×2×2 k-mesh) on 16 vCPUs, summing to 18 min.", "r²SCAN single point, 5 runs (4 k-points, spin-polarised): from 3 s (76 atoms) to 4 s (95 atoms) on one H100 GPU, summing to 18 s.", "PBEsol+U single point, 2 runs (19 atoms, spin-polarised): 20 s (54 k-points) and 63 s (160 k-points) on 4 vCPUs.", "PBEsol+U relaxation (19 atoms, 54 k-points, spin-polarised, 7 steps): 33 s on 4 vCPUs (AMD EPYC 9R45).", "PBEsol+U single point with band energies, 3 runs (19 atoms, 160 k-points, spin-polarised): from 51 s (bands at 37 k-points) to 1.7 min (bands at 63 k-points) on 4 vCPUs, summing to 3.5 min.", "PBEsol+U DFPT permittivity and Born charges with their ground state (19 atoms, 54 k-points, 96-point k-mesh for the field's response in a reduced basis, spin-polarised): 3.1 min on 16 vCPUs (Intel Xeon 6975P-C).", "phono3py and FourPhonon, phonon Boltzmann transport with three-phonon scattering and randomly sampled four-phonon processes, after a fit of force constants to given forces (19 atoms, 375 three-phonon q-points): 4.3 min on 16 vCPUs (AMD EPYC).", "Together these used 14 vCPU-hours and 18 s of an H100."]}}